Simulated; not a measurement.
{"step": "Mo(NH2)Cl5* + H* → Mo(NH2)Cl4* + HCl*", "face": "β-Mo₂N(001)", "about": "Part of a network of reactions for the thermal atomic layer deposition of Mo2N on itself. In rev-vdW-DF2 it had the lowest surface energy of 12 endings with the film's own formula, of 8 low-index faces that aren't polar, each in its smallest cell. In rev-vdW-DF2's tests of this slab with Cl, CO and an adatom, a finer k-mesh than the energies' moved an energy of adsorption by up to 0.03 eV (1.3%), a wider cell (where the site was the same) by 0.01 eV (0.4%), and more held layers by 0.01 eV (0.6%), where the percentages are of those energies' mean size. In rev-vdW-DF2 3.5% of the bulk crystal's phonon modes are imaginary, down to 125i cm⁻¹, so it may distort, though this slab didn't. By that functional's static energies this ending would take up more N wherever the film is stable, so a lone fragment here binds to a face that would probably be partly covered. Vibrations are taken on a rigid slab, so by the reduced mass the stretch of a bond to one of its N, other than H's, can be a quarter or more too low. The film is taken to be this form of the crystal, though it may grow in another, or be amorphous.", "method": "Plane-wave PAW DFT in our DFT code. rev-vdW-DF2 made the structures and vibrations, from starts that learned potentials proposed, and r²SCAN+rVV10, optB88-vdW and RPBE are single points on those structures. optB88-vdW is close kin to rev-vdW-DF2, so their agreement shows little, and RPBE has no dispersion, so it binds large fragments too weakly. A star marks what is adsorbed. Each fragment is alone in its cell on a clean face, where a film that grows is crowded and rough. Energies are electronic, with no zero-point energy unless they say so. The slab is Mo72N36, with its lowest 72 atoms held, in a cell of 1.08 nm² by 30 Å, with a dipole correction. Its k-mesh is 2×2 shifted for structures and 3×3 shifted for energies, which are extrapolated from a Gaussian smearing of 0.2 eV. Each energy had a search for lower electronic states. rev-vdW-DF2's also tested for a magnet, and the other methods have spin only where it found one. Wavenumbers are with the slab held still, so by the reduced mass the stretch of a bond to one of its atoms is too low, by up to about half where that atom is much the lighter. Reactants and products are each at their lowest found, and apart, from runs that aren't among those timed here. Atoms count as bonded within 1.22 times the sum of their covalent radii plus 0.1 Å, and hollows of different stacking aren't told apart.", "search": "The learned potential PET-MAD began 36 scans and 80 guesses with the bonds half made, and refined the lowest. Another learned potential climbed from 32 copies of the lowest tops. DFT tried 1 of the lowest paths, and a lower one may exist. Moves between sites and conformers are taken to be faster than the step. One calculator jumped between all these structures, which is the likely cause of any warning on its trajectory's energy.", "known_errors": ["Against 15 barriers of small molecules on Ru, Rh, Ir and NiAl, derived from measurements (three are those of functionals that match molecular beams, one of them RPBE), the mean absolute error was 0.41 eV (46% of the mean size) in rev-vdW-DF2, 0.50 (55%) in r²SCAN+rVV10, 0.35 (39%) in optB88-vdW and 0.16 (18%) in RPBE. On average rev-vdW-DF2 put the 7 from the gas 0.56 eV (77%) too low, the 5 splittings on the surface 0.29 eV (31%) too low and the 3 recombinations 0.28 eV (22%) too high. In rev-vdW-DF2, 29 differences between them of over 0.2 eV (0.87 on average) were 58% off, and 86% had the right sign. So rev-vdW-DF2 missed our pass mark (0.2 eV and 25%, with differences under 50% off and 85% right in sign). RPBE met it. Trends between faces are barely tested. No measured case had a halogen, a precursor or a large ligand, or was on Mo or a silicide.", "In all 26 whole reactions that were checked against tabulated enthalpies (of metal halides, carbonyls and RuO₄), all four methods put the way from the gaseous precursor to the film too far uphill, by a mean 1.6 to 1.9 eV a molecule (47% to 57% of the mean size). Their spread doesn't show this error, and how it's shared among the steps is unknown.", "A random 162 steps were searched again on PET-MAD alone, about three times as hard and from another seed. In rev-vdW-DF2 its top was over 0.1 eV lower (about 14% of a typical barrier) in 24, and that much higher in 11. Only 10 of the lower ones were converged saddles that lead to the products, and those were at most 0.5 eV lower.", "As a test of the program alone, VASP made r²SCAN+rVV10 single points on the same structures for 1099 steps of smaller fragments without spin. Its barriers differed from our DFT code's by a mean 0.004 eV (0.6% of their mean size), and by at most 0.03."], "outcome": "On the lowest proposed path DFT couldn't converge this step's saddle, so the barrier is only an estimate, which may be too high or too low. The top is no stationary point: DFT relaxed it with its reacting coordinates held where PET-MAD's path was highest, and with springs on any other bond within the adsorbate that was about to part. ", "reaction_energy_eV": {"rev-vdW-DF2": -1.08, "r²SCAN+rVV10": -0.99, "optB88-vdW": -0.99, "RPBE": -0.86, "range": "0.22 eV, 22% of their mean size (0.09 eV without RPBE)", "signs": "agree"}, "in_rev-vdW-DF2": {"apart": {"Mo(NH2)Cl5*": "Mo to 1 Mo; Cl to 1 Mo (×3); N to 1 Mo", "H*": "H to 4 Mo", "Mo(NH2)Cl4*": "Mo to 4 Mo; Cl to 1 Mo (×3); N to 1 Mo", "HCl*": "Cl to 1 Mo"}, "at_the_top": {"bonds_to_the_slab_Å": {"Cl2–Mo(s)": [2.42], "Cl4–Mo(s)": [2.5], "Cl5–Mo(s)": [2.5], "Cl6–Mo(s)": [2.43], "H10–N(s)": [1.04]}, "own_bonds_Å": {"Mo1–Cl2": 2.75, "Mo1–Cl3": 2.36, "Mo1–Cl4": 2.46, "Mo1–Cl5": 2.46, "Mo1–Cl6": 2.55, "Mo1–N7": 1.92}, "bader_charge_e": -1.02, "bader_charges_e": {"Mo1": 1.68, "Cl2": -0.57, "Cl3": -0.51, "Cl4": -0.57, "Cl5": -0.58, "Cl6": -0.59, "N7": -1.02}, "work_function_eV": {"clean": 4.15, "with_it": 4.67}, "d_band_centre_of_the_bonded_atoms_when_clean_eV": -0.3, "moment_of_the_cell_μB": 1.42, "largest_move_of_a_slab_atom_Å": 0.55, "wavenumbers_cm-1": "28i 40 45 71 94 106 125 130 148 156 180 188 213 230 244 254 272 286 314 342 501 614 659 764 917 979 1475 3050 3357 3475", "structure_Å": "Mo1 0.00 0.00 3.04; Cl2 1.86 1.81 2.15; Cl3 0.47 1.44 4.85; Cl4 1.76 -1.58 2.34; Cl5 -1.56 1.74 2.26; Cl6 -1.59 -1.72 2.05; N7 -0.39 -1.17 4.50; H8 -0.63 -2.16 4.42; H9 -0.24 -0.87 5.47; H10 3.35 0.17 1.58; Mo(s) 1.87 1.56 -0.25; Mo(s) 1.89 -1.34 -0.15; Mo(s) -1.23 1.60 -0.21; Mo(s) -1.22 -1.45 -0.33; N(s) 3.41 0.09 0.54"}}, "doubts": ["Some of these results are doubtful; see the notes after them."], "notes_on_the_results": {"doubts": ["Mo(NH2)Cl5* has a moment in r²SCAN+rVV10 that differs from rev-vdW-DF2's by over 2 μB, so that energy may include the slab's own magnetism.", "Mo(NH2)Cl4* has a moment in r²SCAN+rVV10 that differs from rev-vdW-DF2's by over 2 μB, so that energy may include the slab's own magnetism.", "The top has a moment in r²SCAN+rVV10 that differs from rev-vdW-DF2's by over 2 μB, so that energy may include the slab's own magnetism."]}, "run_times": ["a search for a fragment's poses with the learned potential PET-MAD (117 atoms): 1,323 s on 16 vCPUs (AMD EPYC).", "a search for a step's saddles with the learned potential PET-MAD (118 atoms): 4,796 s on 16 vCPUs (AMD EPYC).", "rev-vdW-DF2 search for a saddle and its ends in our DFT code, with the learned potential PET-MAD choosing the steps (118 atoms): 36,607 s on 16 vCPUs (Intel Xeon).", "rev-vdW-DF2 relaxation of a slab in our DFT code (108 atoms): 56 s on 16 vCPUs (AMD EPYC).", "rev-vdW-DF2 single point on a slab in our DFT code, with a search for lower electronic states, 2 runs (108 atoms): 44 to 733 s each on 16 vCPUs (AMD EPYC, Intel Xeon).", "r²SCAN+rVV10 single point on a slab in our DFT code, with a search for lower electronic states (108 atoms): 206 s on 16 vCPUs (AMD EPYC).", "optB88-vdW single point on a slab in our DFT code, with a search for lower electronic states (108 atoms): 107 s on 16 vCPUs (Intel Xeon).", "RPBE single point on a slab in our DFT code, with a search for lower electronic states (108 atoms): 61 s on 16 vCPUs (AMD EPYC).", "searches for saddles and their ends with a learned potential, and not DFT (118 atoms): 44 s on one shared H100.", "rev-vdW-DF2 single point on a slab in our DFT code, with a search for lower electronic states (118 atoms): 326 s on 32 vCPUs (Intel Xeon).", "r²SCAN+rVV10 single point on a slab in our DFT code, with a search for lower electronic states (118 atoms): 1,127 s on 32 vCPUs (Intel Xeon).", "optB88-vdW single point on a slab in our DFT code, with a search for lower electronic states (118 atoms): 303 s on 32 vCPUs (Intel Xeon).", "RPBE single point on a slab in our DFT code, with a search for lower electronic states (118 atoms): 531 s on 32 vCPUs (Intel Xeon).", "rev-vdW-DF2 force constants of an adsorbate by finite differences in our DFT code, 2 runs (118 atoms): 2,502 to 2,515 s each on 16 vCPUs (Intel Xeon)."]}